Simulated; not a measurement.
{"formula": "YInSe3", "space_group": "P3m1", "property": "relaxed structure and formation energy", "method": {"name": "r²SCAN+rVV10", "program": "dft", "known_error": "On layered crystals in our tests, it missed measured formation enthalpies by 0.08 eV per atom and volumes by 1.9% on average. Its competing phases and elements may have used one too. Put on one zero, their energies agreed within 0.13 meV per atom in nine of ten, but about one magnetic run in fifty ended in another state."}, "notes": ["A learned potential took the relaxation's first steps, and DFT finished it. No distortion of lower symmetry was looked for, except any that an order of spins or orbitals brings, so the crystal may be unstable against one.", "The hull is built from a list of measured and predicted phases of these elements, in the same method. Most of those were relaxed by a learned potential and then loosely by DFT, which in a few left the potential's cell as it was.", "In our tests the cohesive energies of 22 transition metals missed by 0.4 eV per atom on average, and a compound carries its elements' errors in proportion.", "A label such as Se1 counts that element's sites, in the structure's order.", "The formation energy is relative to hcp Y (ferromagnetic in r²SCAN+rVV10, unlike the real metal; the moments lower that metal by about 40 meV per Y atom), fcc In and trigonal Se."], "caution": "Some of these results are doubtful; see the notes after them.", "values": {"formation_energy_eV_per_atom": -1.404, "energy_above_hull_meV_per_atom": 29, "cohesive_energy_eV_per_atom": 4.42, "band_gap_eV": 1.02, "gap_is_direct": true, "least_direct_gap_eV": 1.02, "density_g_per_cm3": 5.09, "volume_Å3_per_atom": 28.74, "magnetic_order": "none", "dimensions_of_bonding": 2, "is_polar": true, "nearest_neighbours_Å": {"In–Se": 2.54, "Y–Se": 2.78}, "neighbours": {"Y": "6 Se (3 at 2.78 and 3 at 2.93 Å) [YSe₆ octahedron, angles 87 to 97°]", "In": "4 Se (1 at 2.54 and 3 at 2.64 Å) [InSe₄ tetrahedron, angles 103 to 115°]", "Se1": "3 In at 2.64 Å", "Se2": "1 In at 2.54 Å and 3 Y at 2.93 Å", "Se3": "3 Y at 2.78 Å"}, "lowest_mixture_of_other_formulas": [{"formula": "In2Se3", "space_group": "I4_1/amd", "share_of_atoms": 0.5, "formation_energy_eV_per_atom": -0.674, "structure_is_by_analogy": true}, {"formula": "Y2Se3", "space_group": "Fddd", "share_of_atoms": 0.5, "formation_energy_eV_per_atom": -2.192, "structure_is_from": "the Materials Project"}], "energy_above_that_mixture_meV_per_atom": 29}, "structure": {"cell": {"a": 4.145, "c": 9.659}, "sites": [["Y", "1a", 0, 0, 0], ["In", "1b", "1/3", "2/3", 0.4369], ["Se", "1a", 0, 0, 0.5527], ["Se", "1b", "1/3", "2/3", 0.1744], ["Se", "1c", "2/3", "1/3", 0.8544]], "relaxed_in": "r²SCAN+rVV10", "before_relaxation": {"source": "a calculated one from the Alexandria database", "space_group": "P3m1", "cell": {"a": 4.191, "c": 10.034}, "sites": [["Y", "1a", 0, 0, 0], ["In", "1b", "1/3", "2/3", 0.4244], ["Se", "1a", 0, 0, 0.5398], ["Se", "1b", "1/3", "2/3", 0.1688], ["Se", "1c", "2/3", "1/3", 0.8604]]}}, "notes_on_the_results": {"notes": ["Through its 6 Se, Y shares edges with 6 Y, and corners with 3 In. Through its 4 Se, In shares corners with 3 Y and 6 In (In–Se–In 103°).", "The strongest bonds, judged by their lengths, form layers, and the shortest contact between those is Se–Se at 3.77 Å.", "Another structure of this formula, one from OQMD in space group R3m, lies 3 meV per atom below the crystal, which counts as a tie, and has nearly the same volume.", "No moments survive from a start with parallel spins.", "The band gap is direct, at Γ.", "At its size, the gap in r²SCAN+rVV10 is typically 20 to 40% too narrow, by our tests, and can be under half the real one."]}, "run_times": {"relaxation_and_ground_state": ["The learned potential PET-MAD, first guess at the structure, which DFT may not use (5 atoms): 16 s on 4 vCPUs (AMD EPYC).", "r²SCAN+rVV10 single point (5 atoms, 72 k-points, spin-polarised): 10 s on 4 vCPUs (AMD EPYC).", "r²SCAN+rVV10 relaxation, 2 runs (5 atoms): 13 s (243 k-points, 2 steps) and 17 s (144 k-points, 8 steps) on 4 vCPUs (AMD EPYC).", "r²SCAN+rVV10 single point with band energies, 2 runs (5 atoms, 72 k-points): 8 s (bands at 7 k-points) and 15 s (bands at 68 k-points) on 4 vCPUs (AMD EPYC).", "Together these used 5.3 vCPU-minutes."]}}